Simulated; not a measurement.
{"formula": "CdGa2S4", "space_group": "I-4", "property": "an insulator's quasiparticle gap, as photoemission measures it", "method": {"name": "G₀W₀, starting from the crystal as relaxed in r²SCAN", "program": "dft", "settings": {"start": "HSE06"}, "as_run": ["G₀W₀ from HSE06, by the DFT code, on the structure that r²SCAN relaxed in the DFT code, with the screening's full dependence on frequency and without spin–orbit coupling or phonons."], "by_quantity": ["band gap, least direct gap: G₀W₀ from HSE06"], "in_general": "One step of many-body perturbation theory corrects a starting functional's band edges for screened exchange and correlation. Excitons, phonons and spin–orbit coupling, which usually lower absorption edges, are left out. Started from r²SCAN it averaged 0.1 eV above 24 simple solids' measured gaps, and started from HSE06 0.3, scattering by 0.2. From r²SCAN, shallow filled d levels left gaps too narrow, by 1.4 eV in CuCl and 0.5 in ZnO, probably partly because our basis is incomplete. The DFT code calculates the quasiparticle levels. Our own scripts extrapolate them in plane waves and k-points, interpolate the corrections onto the crystal's denser bands, and for heavy atoms may estimate spin–orbit coupling from its effect in r²SCAN."}, "notes": ["G₀W₀ from HSE06, by the DFT code, on the structure that r²SCAN relaxed in the DFT code, with the screening's full dependence on frequency and without spin–orbit coupling or phonons."], "structure": {"cell": {"a": 5.6, "c": 10.198}, "sites": [["Cd", "2a", 0, 0, 0], ["Ga", "2b", 0, 0, 0.5], ["Ga", "2c", 0, 0.5, 0.25], ["S", "8g", 0.2332, 0.2271, 0.6354]], "relaxed_in": "r²SCAN", "starting_structure": "a measured one from the Crystallography Open Database"}, "values": {"band_gap_by_G₀W₀_from_HSE06_in_eV": 3.93, "least_direct_gap_by_G₀W₀_from_HSE06_in_eV": 3.93, "excess_of_the_least_direct_gap_over_the_band_gap_by_G₀W₀_from_HSE06_in_eV": 0}, "notes_on_the_results": {"notes": ["Band gap by G₀W₀: 3.93 eV, direct, at Γ. Other k-points, in another valley or along a flat band, lie so near an edge in energy that whether the gap is direct is too close to tell. Taken at face value, the valence band is 0.03 eV lower at a point near k = (0.17, 0, 0.33) than at Γ. Here k is in the reciprocal axes of the conventional cell.", "In HSE06, G₀W₀'s two edge states lie 3.31 eV apart. With bare exact exchange in place of HSE06's exchange and correlation they would lie 9.5 eV apart, so screening takes back 5.5 eV. The quasiparticles' weights Z are 0.79 at the top and 0.82 at the bottom.", "Convergence: 32 k-points, with the screening and the empty bands cut off at 100 eV, give an unconverged 3.86 eV. Extrapolating the mesh, from 16 and 32 points, changes that by +0.02 eV. Extrapolating the basis, by runs with harder PAW files and cutoffs of up to 260 eV on a coarser mesh, from r²SCAN, and by a remainder that is fitted to higher cutoffs in small cells, changes it by +0.05 eV. The numerical error is about ±0.06 eV, mostly from the basis.", "Spin–orbit coupling narrows r²SCAN's gap by 0.02 eV."], "on_the_method": {"caveats": ["The numerical error is about ±0.06 eV, mostly from the basis."], "uncertainty_of_the_calculation": {"band gap": "0.06 eV"}}}, "run_times": {"this_calculation": ["G₀W₀@HSE06 quasiparticle energies with their ground state, 2 runs (7 atoms, 398 bands, 100 eV screening cutoff): 38 s (16 k-points) and 74 s (32 k-points) on 4 vCPUs (AMD EPYC).", "G₀W₀@r²SCAN quasiparticle energies with their ground state, 4 runs (7 atoms, 4 k-points): from 9 s (398 bands, 100 eV screening cutoff) to 49 s (1,565 bands, 260 eV screening cutoff) on 4 vCPUs (AMD EPYC), summing to 96 s.", "r²SCAN single point with band energies, 2 runs (7 atoms, 4×4×4 k-mesh): 8 s (bands at 1 k-point) and 10 s (bands at 4 k-points) on 4 vCPUs (AMD EPYC).", "r²SCAN+SOC single point with band energies (7 atoms, 4×4×4 k-mesh, with a search for the band edges over many further k-points): 10 s on 16 vCPUs (AMD EPYC).", "Together these used 18 vCPU-minutes."]}}